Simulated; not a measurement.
{"formula": "LiMgScBr6", "space_group": "P-31c", "property": "relaxed structure and formation energy", "method": {"name": "r²SCAN+rVV10", "program": "dft"}, "notes": ["A learned potential took the relaxation's first steps, and DFT finished it. No distortion of lower symmetry was looked for, except any that an order of spins or orbitals brings, so the crystal may be unstable against one.", "The hull is built from a list of measured and predicted phases of these elements, in the same method. Most of those were relaxed by a learned potential and then loosely by DFT, which in a few left the potential's cell as it was.", "In our tests the cohesive energies of 22 transition metals missed by 0.4 eV per atom on average, and a compound carries its elements' errors in proportion.", "The formation energy is relative to bcc Li, hcp Mg, hcp Sc (ferromagnetic in r²SCAN+rVV10, unlike the real metal; the moments lower that metal by about 40 meV per Sc atom) and solid Br₂.", "Our list of phases has no other structure of this formula, so none was compared.", "The gap of a halide in r²SCAN+rVV10 is typically 25 to 35% too narrow, by our tests."], "values": {"formation_energy_eV_per_atom": -1.802, "energy_above_hull_meV_per_atom": 23, "cohesive_energy_eV_per_atom": 3.64, "band_gap_eV": 3.31, "gap_is_direct": false, "least_direct_gap_eV": 3.41, "density_g_per_cm3": 3.91, "volume_Å3_per_atom": 26.22, "magnetic_order": "none", "dimensions_of_bonding": 3, "is_polar": false, "nearest_neighbours_Å": {"Sc–Br": 2.65, "Mg–Br": 2.66, "Li–Br": 2.78}, "neighbours": {"Li": "6 Br at 2.78 Å [LiBr₆ octahedron]", "Mg": "6 Br at 2.66 Å [MgBr₆ octahedron]", "Sc": "6 Br at 2.65 Å [ScBr₆ octahedron]", "Br": "1 Sc at 2.65 Å, 1 Mg at 2.66 Å and 1 Li at 2.78 Å"}, "shortest_distances_of_other_pairs_Å": {"Mg–Sc": 3.84}, "lowest_mixture_of_other_formulas": [{"formula": "ScBr3", "space_group": "R-3", "share_of_atoms": 0.444, "formation_energy_eV_per_atom": -1.954, "structure_is_by_analogy": true}, {"formula": "Li2MgBr4", "space_group": "Cmmm", "share_of_atoms": 0.389, "formation_energy_eV_per_atom": -1.727, "structure_is_from": "the Materials Project"}, {"formula": "MgBr2", "space_group": "P-3m1", "share_of_atoms": 0.167, "formation_energy_eV_per_atom": -1.71, "structure_is_from": "the Materials Project"}], "energy_above_that_mixture_meV_per_atom": 23}, "structure": {"cell": {"a": 6.656, "c": 12.3}, "sites": [["Li", "2b", 0, 0, 0], ["Mg", "2c", "1/3", "2/3", 0.25], ["Sc", "2d", "2/3", "1/3", 0.25], ["Br", "12i", 0.0017, 0.3459, 0.6272]], "relaxed_in": "r²SCAN+rVV10", "before_relaxation": {"source": "a calculated one from the Alexandria database", "space_group": "P-31c", "cell": {"a": 6.772, "c": 12.604}, "sites": [["Li", "2b", 0, 0, 0], ["Mg", "2c", "1/3", "2/3", 0.25], ["Sc", "2d", "2/3", "1/3", 0.25], ["Br", "12i", 0.0027, 0.3496, 0.6295]]}}, "notes_on_the_results": {"notes": ["Through its 6 Br, Li shares corners with 6 Mg and 6 Sc. Through its 6 Br, Mg shares edges with 3 Sc, and corners with 6 Li. Through its 6 Br, Sc shares edges with 3 Mg, and corners with 6 Li.", "No moments survive from a start with parallel spins.", "The band gap is indirect, from Γ to M. The least direct gap lies at Γ."], "on_the_method": {"known_error": "On compounds with a large volume per atom in our tests, it missed measured formation enthalpies by 0.06 eV per atom and volumes by 1.7% on average. Its competing phases and elements may have used any of our builds. Put on one zero, their energies agreed within 0.13 meV per atom in nine of ten, but about one magnetic run in fifty ended in another state."}}, "run_times": {"relaxation_and_ground_state": ["The learned potential PET-MAD, first guess at the structure, which DFT may not use (18 atoms): 10 s on 4 vCPUs (AMD EPYC).", "r²SCAN+rVV10 single point (18 atoms, 32 k-points, spin-polarised): 19 s on 4 vCPUs (Intel Xeon).", "r²SCAN+rVV10 single point (18 atoms, 108 k-points): 6 s on 16 vCPUs (Intel Xeon).", "r²SCAN+rVV10 relaxation (18 atoms, 32 k-points, 5 steps): 5 s on 16 vCPUs (AMD EPYC).", "r²SCAN+rVV10 single point with band energies, 2 runs (18 atoms, 32 k-points): 4 s (bands at 30 k-points) and 4 s (bands at 35 k-points) on 16 vCPUs (AMD EPYC).", "r²SCAN+rVV10 single point with band energies (18 atoms, 32 k-points, bands at 8 k-points): 19 s on 4 vCPUs (Intel Xeon).", "Together these used 8.3 vCPU-minutes."]}}